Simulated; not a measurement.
{"formula": "AgScP2Se6", "space_group": "P-31c", "property": "point defect", "of": {"defect": "Cl on Se's site"}, "method": {"name": "r²SCAN+rVV10 supercell at one k-point, searched from several starting structures in PBEsol, corrected for its size, and set against HSE06's band edges", "program": "VASP 6.6.1, with our DFT code for the band edges and the permittivity, and pydefect 0.10.1 for the correction", "known_error": "Twenty donors' levels were 0.15 eV from measured ones on average, but the seven deeper than 0.1 eV were 0.4 off and the worst 1.4; formation energies were 0.5 eV off for Schottky and Frenkel pairs, nearly all in halides, and a like calculation of neutral oxygen vacancies was 0.8 eV off."}, "notes": ["Charges from +1 to −1 were calculated, in a supercell of 60 atoms whose images lie 11.2 Å apart. There, at one mean-value k-point, away from Γ, VASP relaxed eleven defect structures with PBEsol, and then, with r²SCAN+rVV10, the best at each charge that the defect held. A relaxation stops, often at its first step in the second functional, once it is predicted to gain under 4 meV more in the first or 8 meV in the second, and that gain is counted. One that runs out of steps may have up to 50 meV left. The size correction (after Kumagai and Oba) uses a static permittivity of 6.2 to 14.7 by axis.", "Cl₂ is taken as no richer than at 1000 K and 1 bar, and all else is at 0 K.", "The remaining notes are on the crystal's structure and ground state.", "r²SCAN+rVV10 puts Cu's and Ag's filled d levels too high, so such a compound's gap is typically 0.6 to 1.1 eV too narrow, and can close."], "caution": "Some of these results are doubtful; see the notes after them.", "structure": {"cell": {"a": 6.465, "c": 13.42}, "sites": [["Ag", "2c", "1/3", "2/3", 0.25], ["Sc", "2a", 0, 0, 0.25], ["P", "4f", "1/3", "2/3", 0.6668], ["Se", "12i", 0.0212, 0.3308, 0.6194]], "relaxed_in": "r²SCAN+rVV10", "starting_structure": "a calculated one from the Materials Project"}, "values": {"host_band_gap_eV": 2.39, "stable_charges": [1, 0, -1], "transition_levels": [{"charges": "+1/0", "above_valence_band_eV": 0.83, "below_conduction_band_eV": 1.55}, {"charges": "0/-1", "above_valence_band_eV": 1.03, "below_conduction_band_eV": 1.35}], "formation_energy_with_fermi_level_at_valence_band_top_eV": {"+1": 0.55, "0": 1.38, "-1": 2.42}, "formation_energy_with_fermi_level_in_mid_gap_eV": 1.23, "growth_for_these_energies": {"favours_the_defect": "most", "chemical_potentials_from_elements_at_0_K_eV": {"Cl": -1.51, "Se": -0.02}, "in_equilibrium_with": ["solid PSe from the Materials Project", "solid Ag₂PSe₃ from the Materials Project", "solid ScCl₃ from the Materials Project"]}, "unpaired_electrons": {"+1": 0, "0": 1, "-1": 0}, "capture_of_a_carrier": {"charge_before": 0, "captures": "electron", "zero_phonon_line_eV": 1.35, "relaxation_energy_eV": 0.33, "mean_phonon_energy_meV": 32, "huang_rhys_factor": null, "classical_barrier_to_nonradiative_capture_eV": 0.79, "emission_peak_if_radiative_eV": 1.02, "emission_width_at_300_K_eV": 0.33}}, "ground_state": {"method": "r²SCAN+rVV10", "program": "our DFT code", "energy_above_hull_meV_per_atom": 0, "magnetic_order": "none"}, "notes_on_the_results": {"notes": ["Aligned by the mean electrostatic potential, HSE06's valence-band top lies 0.34 eV below r²SCAN+rVV10's, and its conduction-band bottom 0.32 eV above r²SCAN+rVV10's, whose gap is 1.73 eV with the supercell's settings. Unless it is said below, a deep level stays put while those edges move, so its depth changes by that edge's shift.", "At a charge of +1, it has 1 P at 2.19 Å, where Se had 1 P at 2.19 Å. At a charge of 0, with one unpaired electron and 57% of the atoms' spin on one P, one Se and one Cl, it has 1 Sc at 2.38 Å and 1 P at 2.81 Å, where Se had 1 P at 2.19 Å, and lies 0.4 Å off the site. At a charge of −1, it has 1 Sc at 2.33 Å, where Se had 1 P at 2.19 Å (of which 1 P is now 2.92 Å away), and lies 0.8 Å off the site.", "At a charge of 0 the defect can capture an electron from the conduction-band bottom, which frees 1.35 eV. The atoms then move, by 6.5 amu^½ Å in mass-weighted distance, and give 0.33 eV to phonons, so the emission peaks at 1.02 eV. Of that relaxation, 0.08 eV is the correction for the cell's size, mostly for the ions' polarisation beyond it. The motion and its forces are only those within the cell. By the forces that set off that motion, the phonons' mean energy is 32 meV, and so the Huang–Rhys factor is 10. That makes the band 0.24 eV wide at half its height in the cold, and 0.33 eV at 300 K. The two states' parabolas cross 0.79 eV up, which is the classical barrier to capture without light. Any error in HSE06's gap passes into these energies. Stiff modes rule the phonons' mean energy, and far softer ones the atoms' motion, so that Huang–Rhys factor can't be trusted. The electron is taken from its band's edge, though by this method it first traps itself in this crystal, by perhaps 0.15 eV, which would lower the zero-phonon line by as much. In our tests in GaN, this method's emission peaks were 0.15 to 0.9 eV too low.", "The charge 0 is stable by only 0.10 eV, which is within this method's error, so it may not be stable at all. Only the nearest neighbours are listed, so longer bonds may be left out."]}, "run_times": {"this_property": ["Our DFT code, r²SCAN single point, 2 runs (20 atoms): 22 s (32 k-points) and 36 s (108 k-points) on 4 vCPUs (AMD EPYC).", "Our DFT code, r²SCAN single point with band energies, 3 runs (20 atoms, 32 k-points): from 12 s (bands at 40 k-points) to 18 s (bands at 45 k-points) on 16 vCPUs (AMD EPYC), summing to 43 s.", "Our DFT code, r²SCAN single point with band energies (20 atoms, 48 k-points, bands at 4 k-points): 37 s on 4 vCPUs (AMD EPYC).", "Our DFT code, HSE06 single point with band energies (20 atoms, 32 k-points, bands at 3 k-points): 3.2 min on 16 vCPUs (AMD EPYC).", "Our DFT code, r²SCAN DFPT Γ-point phonons, permittivity and Born charges with their ground state (20 atoms, 48 k-points, further k-points of its own for the field's response): 2.1 min on 16 vCPUs (AMD EPYC).", "pydefect, finite-size charge corrections, 12 runs: 2 to 3 s each on 4 vCPUs, summing to 30 s.", "Its runs, timed or not, include those on the perfect crystal, and any on an element, but not those behind its hull of competing phases."]}}